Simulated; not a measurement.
{"formula": "Tl2BiSbS4", "space_group": "Imma", "property": "orbital make-up of the electronic states", "method": {"name": "r²SCAN+rVV10, with Löwdin's projections of the states", "program": "our DFT code", "known_error": "In our tests on 61 crystals, our DFT code and VASP agreed within 0.05 eV on a centre and 1 point on a share nine times in ten, but another choice of orbitals often changes a share by 10 to 60% of itself, and typically moves a centre by 0.1 eV, or by 0.3 for an early metal's d and 0.7 for a metal's p."}, "notes": ["Our DFT code projects the states on free atoms' orbitals, made orthogonal by Löwdin's method, and our own script averages over energy, so counts and shares are approximate.", "A shell's centre is the mean energy of the middle 80% of its filled states, over all its element's atoms, and its marks are the means around their 10% and 90% points. Its count includes its share of the bonds, so a formally empty shell has one too.", "Energies are from the Fermi level, and states are counted down to −17 eV. A shell may have gaps between its marks, so its centre is a mean and needn't be a level. Weight in a distant band can pull a mark far out, and the centre too.", "Densities of states are of both spins, and are converged to about 5%, except beside narrow peaks and in dips. Those at the Fermi level are averaged over about 0.1 eV, so beside a steep edge they take in its tail.", "The rest of the states lies in shells that aren't named, such as most elements' outer s, or in no orbital, as between the atoms.", "These states are calculated without spin–orbit coupling, which would split Bi 6p, Sb 5p and Tl 6p."], "caution": "The crystal's structure or ground state is in some doubt; see the notes after the results.", "structure": {"cell": {"a": 8.311, "b": 8.411, "c": 11.825}, "sites": [["Tl", "4a", 0, 0, 0], ["Tl", "4c", 0.25, 0.25, 0.25], ["Bi", "4b", 0, 0, 0.5], ["Sb", "4d", 0.25, 0.25, 0.75], ["S", "8h", 0, 0.0268, 0.7402], ["S", "8i", 0.2301, 0.25, 0.5137]], "relaxed_in": "r²SCAN+rVV10", "starting_structure": "a calculated one from the Alexandria database"}, "values": {"filled_shells": {"Tl 6s": {"electrons_per_atom": 1.9, "centre_eV": -4.89, "lower_mark_eV": -6.6, "upper_mark_eV": -1.1}, "Tl 6p": {"electrons_per_atom": 1.0, "centre_eV": null, "lower_mark_eV": null, "upper_mark_eV": -1.6}, "Bi 6s": {"electrons_per_atom": 2.0, "centre_eV": -10.77, "lower_mark_eV": -14.3, "upper_mark_eV": -3.7}, "Bi 6p": {"electrons_per_atom": 2.2, "centre_eV": null, "lower_mark_eV": null, "upper_mark_eV": -2.4}, "Sb 5s": {"electrons_per_atom": 1.9, "centre_eV": -8.57, "lower_mark_eV": -12.9, "upper_mark_eV": -1.2}, "Sb 5p": {"electrons_per_atom": 2.3, "centre_eV": null, "lower_mark_eV": null, "upper_mark_eV": -2.6}, "S 3p": {"electrons_per_atom": 4.6, "centre_eV": -3.23, "lower_mark_eV": -6.3, "upper_mark_eV": -1.3}}, "states_at_the_fermi_level_per_eV_per_atom": 0.008, "mean_states_per_eV_per_atom_in_ranges_from_the_fermi_level": {"−1.5 to 0 eV": 0.34, "−0.3 to 0 eV": 0.018, "0 to 0.3 eV": 0.019, "0 to 1.5 eV": 0.2}, "shares_at_the_fermi_level_percent": {"S 3p": 33, "Sb 5p": 15, "Tl 6p": 13, "Bi 6p": 11, "Tl 6s": 9, "Sb 5s": 7, "the rest": 12}, "states_at_the_fermi_level_per_eV_per_atom_of_its_element": {"Tl 6s": 0.003, "Tl 6p": 0.004, "Bi 6s": 0.0, "Bi 6p": 0.007, "Sb 5s": 0.004, "Sb 5p": 0.009, "S 3p": 0.005}}, "ground_state": {"method": "r²SCAN+rVV10", "program": "our DFT code", "energy_above_hull_meV_per_atom": 45, "magnetic_order": "none"}, "notes_on_the_results": {"notes": ["Part of Tl 6p lies far down, among the s bands, which pull its lower mark down to −13.8 eV, and can pull its centre too, which comes out at −5.75 eV, so neither is given as a value.", "Part of Bi 6p lies far down, among the s bands, which pull its lower mark down to −12.3 eV, and can pull its centre too, which comes out at −4.93 eV, so neither is given as a value.", "Part of Sb 5p lies far down, among the s bands, which pull its lower mark down to −12.0 eV, and can pull its centre too, which comes out at −4.97 eV, so neither is given as a value.", "Within 1.5 eV of the Fermi level the density of states, per eV and atom and averaged over about 0.1 eV, is highest (0.63) at −1.15 eV. Within 1.5 eV of the Fermi level it is lowest (0.007) at +0.05 eV.", "The remaining notes are on the crystal's structure and ground state.", "The ground state's bands, in r²SCAN+rVV10, touch or overlap only slightly, and that functional can close a real gap."]}, "run_times": {"this_property": ["Our DFT code, r²SCAN+rVV10 single point with density of states (16 atoms, 6×6×6 k-mesh, 10×10×10 k-mesh for the density of states): 42 s on 16 vCPUs (AMD EPYC)."]}}